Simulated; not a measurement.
{"formula": "Bi2ZnPtO6", "space_group": "P2_1/c", "property": "electronic permittivity and Born charges", "method": {"name": "HSE06 perturbation theory, with the ions held, on the structure from r²SCAN", "program": "dft", "known_error": "In our tests of HSE06 on 19 crystals without moments, the electronic permittivity was typically 2% from the measured one, and at worst 35% too low."}, "notes": ["The indices and the reflectance, at normal incidence, hold well below the gap and above the vibrations, and the polarisability is by Clausius and Mossotti's relation. A single permittivity is a mean over directions, and the single index and the reflectance follow from the mean electronic permittivity. The principal indices are listed lowest first, and the birefringence is their spread.", "Tensors have x along a and y in the plane of a and b, and a Born tensor is that of the atom at its site's listed position, with a row for each direction of the field. An element's sites are numbered in the structure's order.", "The structure's stability wasn't tested in HSE06.", "The values leave out spin–orbit coupling.", "The remaining notes are on the crystal's structure and ground state.", "The gap of an oxide of Zn, Cd, In or tetravalent Sn in r²SCAN is often half the real one."], "caution": "Some of these results are doubtful; see the notes after them.", "values": {"electronic_permittivity": 6.46, "refractive_index": 2.54, "principal_refractive_indices": [2.449, 2.487, 2.681], "birefringence": 0.232, "reflectance_below_the_gap": 0.189, "electronic_polarisability_Å3_per_formula_unit": 19.5, "electronic_permittivity_tensor": [[7.17, 0, -0.12], [0, 6.0, 0], [-0.12, 0, 6.2]], "born_charges_e": [{"site": "Bi", "mean": 4.75, "tensor": [[5.16, -0.34, -0.39], [-0.1, 4.56, 0.05], [-0.29, 0.36, 4.52]]}, {"site": "Zn", "mean": 2.89, "tensor": [[2.59, -0.15, 0.23], [0.26, 3.22, 0.34], [-0.2, 0.21, 2.85]]}, {"site": "Pt", "mean": 2.73, "tensor": [[3.51, -0.54, -0.01], [-0.74, 1.99, -0.28], [0.1, 0.15, 2.69]]}, {"site": "O1", "mean": -2.5, "tensor": [[-2.57, -0.74, -0.33], [-0.82, -2.31, 0.46], [-0.08, 0.6, -2.63]]}, {"site": "O2", "mean": -2.52, "tensor": [[-2.88, 0.27, -0.18], [0.15, -2.03, 0.23], [-0.16, 0.13, -2.64]]}, {"site": "O3", "mean": -2.53, "tensor": [[-2.75, -0.02, 0.79], [-0.12, -2.82, 0.22], [0.58, 0.34, -2.02]]}]}, "structure": {"cell": {"a": 5.551, "b": 5.816, "c": 9.491, "beta": 124.14}, "sites": [["Bi", "4e", 0.2349, 0.0669, 0.7291], ["Zn", "2a", 0, 0, 0], ["Pt", "2d", 0.5, 0, 0.5], ["O", "4e", 0.1594, 0.0431, 0.256], ["O", "4e", 0.2048, 0.6762, 0.021], ["O", "4e", 0.3509, 0.2274, 0.0657]], "relaxed_in": "r²SCAN", "starting_structure": "a calculated one from the Alexandria database"}, "ground_state": {"method": "r²SCAN", "program": "dft", "energy_above_hull_meV_per_atom": 44, "magnetic_order": "none"}, "notes_on_the_results": {"notes": ["Those differ slightly, which adds to the error of any difference between the runs, and can by itself fail a check.", "The field's k-mesh was a little too coarse. So HSE06's response is corrected by two thirds of the change that r²SCAN shows from that mesh to a converged one, since HSE06's electronic permittivity changed by about that share in our tests. Uncorrected, the mean electronic permittivity is 6.37."]}, "run_times": {"this_property": ["HSE06 single point (20 atoms, 24 k-points): 22 s on 16 vCPUs (Intel Xeon).", "HSE06 DFPT permittivity and Born charges with their ground state (20 atoms, 24 k-points): 29 min on 16 vCPUs (Intel Xeon).", "r²SCAN DFPT permittivity and Born charges with their ground state (20 atoms, 24 k-points): 1.7 min on 16 vCPUs (Intel Xeon).", "r²SCAN DFPT permittivity and Born charges with their ground state (20 atoms, 60 k-points, further k-points of its own for the field's response): 36 s on 16 vCPUs (Intel Xeon).", "Together these used 8.4 vCPU-hours."]}}